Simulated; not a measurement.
{"formula": "La2Ir2Si2C", "space_group": "C2/m", "property": "relaxed structure and formation energy", "method": {"name": "r²SCAN", "program": "dft", "known_error": "On alloys and other crystals with few anions or none in our tests, it missed measured formation enthalpies by 0.05 eV per atom and volumes by 1.5% on average. Its competing phases and elements may have used any of our builds. Put on one zero, their energies agreed within 0.13 meV per atom in nine of ten, but about one magnetic run in fifty ended in another state."}, "notes": ["A learned potential took the relaxation's first steps, and DFT finished it. No distortion of lower symmetry was looked for, except any that an order of spins or orbitals brings, so the crystal may be unstable against one.", "The values with spin–orbit coupling rest on a further run, with no atom moved. All the others leave it out.", "The hull is built from a list of measured and predicted phases of these elements, in the same method. Most of those were relaxed by a learned potential and then loosely by DFT, which in a few left the potential's cell as it was.", "In our tests the cohesive energies of 22 transition metals missed by 0.4 eV per atom on average, and a compound carries its elements' errors in proportion.", "The states at the Fermi level are averaged over about 0.1 eV.", "Our list of phases has no other structure of this formula, so none was compared."], "structure": {"cell": {"a": 11.37, "b": 4.105, "c": 7.222, "beta": 127.3}, "sites": [["La", "4i", 0.4339, 0, 0.6869], ["Ir", "4i", 0.1907, 0, 0.0728], ["Si", "4i", 0.1803, 0, 0.7284], ["C", "2a", 0, 0, 0]], "relaxed_in": "r²SCAN", "before_relaxation": {"source": "a calculated one from the Alexandria database", "space_group": "C2/m", "cell": {"a": 11.388, "b": 4.128, "c": 7.245, "beta": 128.2}, "sites": [["La", "4i", 0.4335, 0, 0.6902], ["Ir", "4i", 0.1937, 0, 0.0762], ["Si", "4i", 0.173, 0, 0.719], ["C", "2a", 0, 0, 0]]}}, "values": {"formation_energy_eV_per_atom": -0.867, "energy_above_hull_meV_per_atom": 80, "cohesive_energy_eV_per_atom": 6.45, "band_gap_eV": 0.0, "states_at_fermi_level_per_eV_per_atom": 0.54, "unenhanced_sommerfeld_coefficient_mJ_per_K2_per_mol_of_atoms": 1.27, "density_g_per_cm3": 9.05, "volume_Å3_per_atom": 19.15, "magnetic_order": "none", "formation_energy_with_spin_orbit_eV_per_atom": -0.862, "band_gap_with_spin_orbit_eV": 0.0, "states_at_fermi_level_with_spin_orbit_per_eV_per_atom": 0.54, "dimensions_of_bonding": 3, "is_polar": false, "nearest_neighbours_Å": {"Ir–C": 1.9, "Ir–Si": 2.42, "La–C": 2.8}, "neighbours": {"La": "2 C at 2.80 Å, 5 Si (1 at 3.08, 2 at 3.19 and 2 at 3.34 Å), 6 Ir at 3.26 to 3.53 Å and 4 La (2 at 3.80 and 2 at 3.91 Å) [1 more Si at 3.82 Å]", "Ir": "1 C at 1.90 Å, 3 Si at 2.42 Å, 2 Ir at 2.98 Å and 6 La at 3.26 to 3.53 Å", "Si": "3 Ir at 2.42 Å and 5 La (1 at 3.08, 2 at 3.19 and 2 at 3.34 Å) [1 more La at 3.82 Å]", "C": "2 Ir at 1.90 Å (180° apart) and 4 La at 2.80 Å [CIr₂La₄ octahedron, angles 86 to 94°]"}, "shortest_distances_of_other_pairs_Å": {"Si–Si": 3.36}, "lowest_mixture_of_other_formulas": [{"formula": "LaIrSi", "space_group": "P2_13", "share_of_atoms": 0.643, "formation_energy_eV_per_atom": -1.099, "structure_is_from": "the Materials Project"}, {"formula": "LaC4", "space_group": "C2/m", "share_of_atoms": 0.179, "formation_energy_eV_per_atom": -0.221, "structure_is_from": "our own calculations"}, {"formula": "LaIr2Si2", "space_group": "I4/mmm", "share_of_atoms": 0.179, "formation_energy_eV_per_atom": -1.125, "structure_is_from": "the Materials Project"}], "energy_above_that_mixture_meV_per_atom": 80}, "notes_on_the_results": {"notes": ["The formation energy is relative to double hcp La, fcc Ir, diamond Si and graphite.", "No lower state came from starting with parallel or opposed spins."]}, "run_times": {"relaxation_and_ground_state": ["The learned potential PET-MAD, first guess at the structure, which DFT may not use (7 atoms): 17 s on 4 vCPUs (AMD EPYC).", "r²SCAN single point, 6 runs (7 atoms): from 11 s (240 k-points, light settings) to 24 s (240 k-points, spin-polarised, light settings) on 4 vCPUs (AMD EPYC), summing to 1.8 min.", "r²SCAN single point, 5 runs: from 7 s (7 atoms, 672 k-points) to 16 s (14 atoms, 120 k-points, spin-polarised, light settings) on 16 vCPUs (AMD EPYC), summing to 63 s.", "r²SCAN relaxation (7 atoms, 288 k-points, 7 steps): 15 s on 16 vCPUs (AMD EPYC).", "r²SCAN single point with band energies (7 atoms, 360 k-points, bands at 477 k-points): 10 s on 16 vCPUs (AMD EPYC).", "r²SCAN single point with density of states (7 atoms, 144 k-points, 1,152-point k-mesh for the density of states): 8 s on 16 vCPUs (AMD EPYC).", "r²SCAN+SOC single point with density of states (7 atoms, 144 k-points, 1,152-point k-mesh for the density of states): 19 s on 16 vCPUs (AMD EPYC).", "Together these used 39 vCPU-minutes."]}}